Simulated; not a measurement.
{"formula": "RbNiVS3", "space_group": "P2_1/m", "property": "magnetic ground state among collinear orders", "method": {"name": "r²SCAN", "program": "dft", "known_error": "On metals of V to Ni other than oxides and halides in our tests, it told rightly whether a magnet has a net moment or is an antiferromagnet in 82 of 96, made strong magnets' net moments 14% too large on average, and gave moments to 13 of 22 that have no magnetic order. Its competing phases and elements may have used any of our builds. Put on one zero, their energies agreed within 0.13 meV per atom in nine of ten, but about one magnetic run in fifty ended in another state."}, "notes": ["The moments are spins alone, and a site's is that within a sphere whose radius is about 0.4 of its atom's shortest bond.", "A label such as S1 counts that element's sites, in the structure's order.", "The polarisation is averaged over about 0.1 eV.", "Moments that are too large can reverse the polarisation's sign, as they do in iron.", "In our tests r²SCAN made most magnetic metals' net moments too large, a few by over half. A weak moment can be several times too large, and even a large one may not be real.", "Without a U, r²SCAN can turn an insulating sulfide or selenide with moments into a metal, as r²SCAN did GaV₄S₈ in our tests, though most such metals had no gap in HSE06 either."], "caution": "Some of these results are doubtful; see the notes after them.", "values": {"magnetic_order": "ferrimagnetic", "kind_of_order_is_decided_in_this_method": false, "net_moment_μB_per_formula_unit": 0.25, "magnetisation_T": 0.023, "site_moments_μB": {"Ni": -0.91, "V": 1.4, "S1": -0.1, "S2": -0.15, "S3": -0.12}, "spin_polarisation_at_fermi_level_percent": 74, "list_of_orders": [{"order": "the ground state's order (spins opposed in none of the Ni–Ni pairs at 2.51 Å, all of the Ni–V pairs at 2.85 Å, none of the V–V pairs at 3.69 Å and all of the Ni–V pairs at 7.22 Å)", "energy_meV_per_magnetic_atom": 0}, {"order": "spins opposed in none of the Ni–Ni pairs at 2.51 Å, all of the Ni–V pairs at 2.85 Å, none of the V–V pairs at 3.69 Å and none of the Ni–V pairs at 7.22 Å", "energy_meV_per_magnetic_atom": 0.6}, {"order": "spins opposed in none of the Ni–Ni pairs at 2.51 Å, all of the Ni–V pairs at 2.85 Å, all of the V–V pairs at 3.69 Å and all of the Ni–V pairs at 7.22 Å", "energy_meV_per_magnetic_atom": 17.7}, {"order": "spins opposed in all of the Ni–Ni pairs at 2.51 Å, all of the Ni–V pairs at 2.85 Å, none of the V–V pairs at 3.69 Å and none of the Ni–V pairs at 7.22 Å (0.5 μB on Ni)", "energy_meV_per_magnetic_atom": 30}]}, "structure": {"cell": {"a": 8.505, "b": 3.571, "c": 9.378, "beta": 118.4}, "sites": [["Rb", "2e", 0.0171, 0.25, 0.2556], ["Ni", "2e", 0.5178, 0.25, 0.601], ["V", "2e", 0.4662, 0.25, 0.1552], ["S", "2e", 0.3434, 0.25, 0.864], ["S", "2e", 0.6578, 0.25, 0.4406], ["S", "2e", 0.7287, 0.25, 0.8558]], "relaxed_in": "r²SCAN", "starting_structure": "a calculated one from the Open Quantum Materials Database"}, "ground_state": {"method": "r²SCAN", "program": "dft", "energy_above_hull_meV_per_atom": 50}, "notes_on_the_results": {"notes": ["Another order lies about as low in the rougher runs, and the net moment is small, so the kind of order isn't decided.", "By their coarse meshes of k-points, the list's energies can be several meV off.", "Spins are parallel out to 2.51 Å, and opposed in all of the Ni–V pairs at 2.85 Å and in none of the Ni–Ni pairs at 3.57 Å.", "This is the lowest state found from 27 collinear starts. The list's distances and energies, per Ni or V atom, are from rougher runs with fewer k-points, on the structure relaxed from parallel spins. Some spins of a parallel start turned over by themselves, so there is no relaxed parallel state to compare with. The list leaves out further states, from +17.9 up."]}}